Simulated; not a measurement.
{"formula": "K4PoO4", "space_group": "P-1", "property": "electric field gradients and quadrupole couplings", "method": {"name": "r²SCAN", "program": "dft", "known_error": "In our tests on 74 crystals, 83 quadrupole couplings of various elements lay typically 10% from the measured ones, and within 25% four times in five, though small ones can be far off."}, "notes": ["The gradients are for atoms at rest. Vzz is the tensor's principal value of largest size. A coupling is the size of eQVzz/h, for the isotope's tabulated quadrupole moment Q (Stone, IAEA, INDC(NDS)-0833, 2021). A site's number counts its element's sites in the structure's order.", "Spin–orbit coupling is left out, which can move the gradients at and beside Po. In our tests it moved some heavy elements' by next to nothing, and Bi's in Bi₂Se₃ by over half.", "We haven't compared a gradient at Po with measurement, so the known error doesn't cover it.", "The remaining notes are on the crystal's structure and ground state.", "Nearly all the compounds of Po from which the hull is built are copies of like elements' compounds, so a missing competing phase is likelier than usual."], "caution": "The crystal's structure or ground state is in some doubt; see the notes after the results.", "structure": {"cell": {"a": 6.61, "b": 6.741, "c": 9.747, "alpha": 87.73, "beta": 72.18, "gamma": 68.18}, "sites": [["K", "2i", 0.0032, 0.2086, 0.1121], ["K", "2i", 0.1844, 0.289, 0.7091], ["K", "2i", 0.2304, 0.7547, 0.4972], ["K", "2i", 0.4449, 0.7454, 0.1055], ["Po", "2i", 0.4066, 0.2588, 0.2834], ["O", "2i", 0.1994, 0.0689, 0.3254], ["O", "2i", 0.2371, 0.45, 0.1582], ["O", "2i", 0.328, 0.9606, 0.8669], ["O", "2i", 0.4011, 0.5406, 0.7114]], "relaxed_in": "r²SCAN", "starting_structure": "a guess, made by putting other elements into another crystal's structure, with its cell estimated from like compounds, by learned potentials and a fit to DFT's volumes"}, "values": {"sites": {"K1": {"Vzz_1e21_V_per_m2": 3.72, "asymmetry": 0.62, "Vzz_axis": "at 82° to its shortest bond (to O)", "isotope": "39K", "quadrupole_coupling_size_MHz": 5.42, "highest_NQR_line_MHz": 2.88}, "K2": {"Vzz_1e21_V_per_m2": 3.49, "asymmetry": 0.16, "Vzz_axis": "at 73° to its shortest bond (to O)", "isotope": "39K", "quadrupole_coupling_size_MHz": 5.1, "highest_NQR_line_MHz": 2.56}, "K3": {"Vzz_1e21_V_per_m2": 6.3, "asymmetry": 0.04, "Vzz_axis": "at 76° to its shortest bond (to O)", "isotope": "39K", "quadrupole_coupling_size_MHz": 9.19, "highest_NQR_line_MHz": 4.6}, "K4": {"Vzz_1e21_V_per_m2": 3.58, "asymmetry": 0.19, "Vzz_axis": "at 63° to its shortest bond (to O)", "isotope": "39K", "quadrupole_coupling_size_MHz": 5.22, "highest_NQR_line_MHz": 2.63}, "Po": {"Vzz_1e21_V_per_m2": -46.7, "asymmetry": 0.02}, "O1": {"Vzz_1e21_V_per_m2": 4.39, "asymmetry": 0.21, "isotope": "17O", "quadrupole_coupling_size_MHz": 2.72, "highest_NQR_line_MHz": 0.808}, "O2": {"Vzz_1e21_V_per_m2": 12.3, "asymmetry": 0.26, "isotope": "17O", "quadrupole_coupling_size_MHz": 7.59, "highest_NQR_line_MHz": 2.25}, "O3": {"Vzz_1e21_V_per_m2": 11.7, "asymmetry": 0.22, "isotope": "17O", "quadrupole_coupling_size_MHz": 7.22, "highest_NQR_line_MHz": 2.14}, "O4": {"Vzz_1e21_V_per_m2": 4.57, "asymmetry": 0.16, "isotope": "17O", "quadrupole_coupling_size_MHz": 2.83, "highest_NQR_line_MHz": 0.844}}}, "ground_state": {"method": "r²SCAN", "program": "dft", "energy_above_hull_meV_per_atom": 7, "magnetic_order": "none"}, "notes_on_the_results": {"notes": ["The remaining notes are on the crystal's structure and ground state.", "The crystal lies 7 meV per atom above another structure of this formula, one built by analogy with a form of K₄PbO₄, in space group P-1 too but with its atoms arranged differently.", "Spin–orbit coupling narrows the gap in r²SCAN little, if at all. In our tests on such compounds of Pb, Bi or Po, that gap was typically 20 to 30% narrower than HSE06's, which may itself be too wide."]}, "run_times": {"this_property": ["r²SCAN single point with electric field gradients (18 atoms, 120 k-points): 29 s on 16 vCPUs (Intel Xeon)."]}}